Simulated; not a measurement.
{"formula": "NiO2", "space_group": "P-3m1", "property": "point defect", "of": {"defect": "N on O's site"}, "method": {"name": "r²SCAN+rVV10 supercell at one k-point, searched from several starting structures in PBEsol, corrected for its size, and set against HSE06's band edges", "program": "VASP 6.6.1, with our DFT code for the band edges and the permittivity, and pydefect 0.10.1 for the correction", "known_error": "Twenty-four acceptors' levels were 0.26 eV from measured ones on average, and mostly too deep; formation energies were 0.5 eV off for Schottky and Frenkel pairs, nearly all in halides, and a like calculation of neutral oxygen vacancies was 0.8 eV off."}, "notes": ["Charges from +1 to −1 were calculated, in a supercell of 72 atoms whose images lie 9.6 Å apart. There, at one mean-value k-point, away from Γ, VASP relaxed six defect structures with PBEsol, and then, with r²SCAN+rVV10, the best at each charge that the defect held. A relaxation stops, often at its first step in the second functional, once it is predicted to gain under 4 meV more in the first or 8 meV in the second, and that gain is counted. One that runs out of steps may have up to 50 meV left. The size correction (after Kumagai and Oba) uses a static permittivity of 4.5 to 17.9 by axis.", "The remaining notes are on the crystal's structure and ground state.", "The gap in r²SCAN+rVV10 is typically 20 to 30% too narrow, by our tests."], "caution": "Some of these results are doubtful; see the notes after them.", "structure": {"cell": {"a": 2.772, "c": 4.335}, "sites": [["Ni", "1a", 0, 0, 0], ["O", "2d", "1/3", "2/3", 0.2168]], "relaxed_in": "r²SCAN+rVV10", "starting_structure": "a calculated one from the Materials Project"}, "values": {"host_band_gap_eV": 2.48, "stable_charges": [1, 0, -1], "transition_levels": [{"charges": "+1/0", "above_valence_band_eV": 0.67, "below_conduction_band_eV": 1.81}, {"charges": "0/-1", "above_valence_band_eV": 1.66, "below_conduction_band_eV": 0.82}], "formation_energy_with_fermi_level_at_valence_band_top_eV": {"+1": 3.86, "0": 4.53, "-1": 6.19}, "formation_energy_with_fermi_level_in_mid_gap_eV": 4.53, "growth_for_these_energies": {"chemical_potentials_from_elements_at_0_K_eV": {"N": -1.06, "O": 0.0}, "in_equilibrium_with": ["the phases into which the crystal would decompose, in its place", "solid Ni₂O₃ (structure by analogy)", "solid Ni(NO₃)₂ from the Materials Project"]}, "unpaired_electrons": {"+1": 0, "0": 1, "-1": 0}, "capture_of_a_carrier": {"charge_before": -1, "captures": "hole", "zero_phonon_line_eV": 1.66, "relaxation_energy_eV": 0.17, "mean_phonon_energy_meV": 63, "huang_rhys_factor": 2.7, "classical_barrier_to_nonradiative_capture_eV": 3.24, "emission_peak_if_radiative_eV": 1.49, "emission_width_at_300_K_eV": 0.27}}, "ground_state": {"method": "r²SCAN+rVV10", "program": "our DFT code", "energy_above_hull_meV_per_atom": 19, "magnetic_order": "none"}, "notes_on_the_results": {"notes": ["Aligned by the mean electrostatic potential, HSE06's valence-band top lies 0.80 eV below r²SCAN+rVV10's, and its conduction-band bottom 0.49 eV above r²SCAN+rVV10's, whose gap is 1.19 eV with the supercell's settings. Unless it is said below, a deep level stays put while those edges move, so its depth changes by that edge's shift.", "At a charge of −1, it has 3 Ni at 1.85 Å, where O had 3 Ni at 1.86 Å. At a charge of 0, with one unpaired electron and 56% of the atoms' spin on one N, it has 3 Ni at 1.82 Å, where O had 3 Ni at 1.86 Å. At a charge of +1, it has 3 Ni at 1.81 Å, where O had 3 Ni at 1.86 Å.", "By these energies the crystal can't form from O₂ at 1000 K and 1 bar (−1.10 eV for O), so, of the growths that its competing phases allow, the one that needs the least of that gas is taken, whether or not it is the best. These energies put the crystal 8 meV per atom above its competing phases of other formulas, which is within the functional's error, so it is taken as level with them, which narrows the chemical potentials' range or fixes them.", "At a charge of −1 the defect can capture a hole from the valence-band top, which frees 1.66 eV. The atoms then move, by 0.7 amu^½ Å in mass-weighted distance, and give 0.17 eV to phonons, so the emission peaks at 1.49 eV. Of that relaxation, 0.04 eV is the correction for the cell's size, mostly for the ions' polarisation beyond it. The motion and its forces are only those within the cell. By the forces that set off that motion, the phonons' mean energy is 63 meV, and so the Huang–Rhys factor is 2.7. That makes the band 0.24 eV wide at half its height in the cold, and 0.27 eV at 300 K. The two states' parabolas cross 3.2 eV up, which is the classical barrier to capture without light. Any error in HSE06's gap passes into these energies. Stiff modes rule the phonons' mean energy, so the Huang–Rhys factor is a lower bound. In our tests in GaN, this method's emission peaks were 0.15 to 0.9 eV too low.", "These further numbers aren't settled. At a charge of 0 the search for a trapped hole found one that is bound by 0.94 eV, but only 24% of it lies on its leading atom. The distortion that traps the hole costs 0.16 eV, so that its light would peak at 1.38 eV.", "The level (+1/0) lies inside r²SCAN's own valence band, and would leave the gap if it moved with that edge to HSE06's. Only the nearest neighbours are listed, so longer bonds may be left out. The host's Ni may turn high-spin beside a defect, which wasn't sought, so lower states may have been missed. In such a compound of Ni, HSE06's gap may be too wide as well as too narrow, and the levels' depths err with it. The edges' error also passes into the formation energies of charged states, and of those with a shallow or localised carrier."]}, "run_times": {"this_property": ["Our DFT code, r²SCAN single point, 2 runs (3 atoms): 4 s (384 k-points) and 4 s (1,521 k-points) on 4 vCPUs (AMD EPYC).", "Our DFT code, r²SCAN single point with band energies, 3 runs (3 atoms): from 4 s (384 k-points, bands at 256 k-points) to 4 s (756 k-points, bands at 4 k-points) on 4 vCPUs (AMD EPYC), summing to 12 s.", "Our DFT code, HSE06 single point with band energies (3 atoms, 600 k-points, bands at 5 k-points): 29 s on 16 vCPUs (AMD EPYC).", "Our DFT code, r²SCAN DFPT Γ-point phonons, permittivity and Born charges with their ground state (3 atoms, 847 k-points, further k-points of its own for the field's response): 17 s on 4 vCPUs (AMD EPYC).", "pydefect, finite-size charge corrections, 12 runs: 2 to 3 s each on 4 vCPUs, summing to 27 s.", "Its runs, timed or not, include those on the perfect crystal, and any on an element, but not those behind its hull of competing phases."]}}